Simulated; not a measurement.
{"formula": "V2CoIrSi2", "space_group": "Pm", "property": "orbital make-up of the electronic states", "method": {"name": "r²SCAN, with Löwdin's projections of the states", "program": "our DFT code", "known_error": "In our tests on 61 crystals, our DFT code and VASP agreed within 0.05 eV on a centre and 1 point on a share nine times in ten, but another choice of orbitals often changes a share by 10 to 60% of itself, and typically moves a centre by 0.1 eV, or by 0.3 for an early metal's d and 0.7 for a metal's p."}, "notes": ["Our DFT code projects the states on free atoms' orbitals, made orthogonal by Löwdin's method, and our own script averages over energy, so counts and shares are approximate.", "A shell's centre is the mean energy of the middle 80% of its filled states, over all its element's atoms, and its marks are the means around their 10% and 90% points. Its count includes its share of the bonds, so a formally empty shell has one too.", "Energies are from the valence-band top, and states are counted down to −12 eV, or −17 for V 3d and Si 3p. A shell may have gaps between its marks, so its centre is a mean and needn't be a level. Weight in a distant band can pull a mark far out, and the centre too.", "The shares of the highest filled and the lowest empty state are means over any states that are degenerate with them. Those within 0.3 eV can differ, since a flatter band nearby can outweigh that state.", "The rest of the states lies in shells that aren't named, such as most elements' outer s, or in no orbital, as between the atoms. Most metals' empty p shells aren't projected on, so their neighbours' counts and shares take in part of that weight.", "These states are calculated without spin–orbit coupling, which would split Ir 5d.", "The remaining notes are on the crystal's structure and ground state.", "r²SCAN puts the magnetic metals Cr, Fe and Co too low in energy beside many of their compounds, so one that has been made can seem unstable, most of all where that element is among its competing phases.", "In an intermetallic compound, boride, carbide or silicide of a transition metal, the gap in r²SCAN can be too wide as well as too narrow."], "structure": {"cell": {"a": 6.819, "b": 3.918, "c": 13.028, "beta": 99.68}, "sites": [["V", "1a", 0, 0, 0], ["V", "1a", 0.237, 0, 0.749], ["V", "1a", 0.4857, 0, 0.5031], ["V", "1a", 0.7448, 0, 0.2402], ["V", "1b", 0.0113, 0.5, 0.5061], ["V", "1b", 0.2445, 0.5, 0.2396], ["V", "1b", 0.5037, 0.5, 0.0068], ["V", "1b", 0.7666, 0.5, 0.7592], ["Co", "1a", 0.1857, 0, 0.5662], ["Co", "1a", 0.6882, 0, 0.0617], ["Co", "1a", 0.9418, 0, 0.8177], ["Co", "1b", 0.1859, 0.5, 0.06], ["Ir", "1a", 0.4328, 0, 0.3093], ["Ir", "1b", 0.4384, 0.5, 0.8161], ["Ir", "1b", 0.688, 0.5, 0.5677], ["Ir", "1b", 0.936, 0.5, 0.3109], ["Si", "1a", 0.1239, 0, 0.3822], ["Si", "1a", 0.3704, 0, 0.1169], ["Si", "1a", 0.6366, 0, 0.8806], ["Si", "1a", 0.8835, 0, 0.632], ["Si", "1b", 0.1209, 0.5, 0.8795], ["Si", "1b", 0.3656, 0.5, 0.6264], ["Si", "1b", 0.624, 0.5, 0.3777], ["Si", "1b", 0.8737, 0.5, 0.1176]], "relaxed_in": "r²SCAN", "starting_structure": "a calculated one from the Open Quantum Materials Database"}, "values": {"filled_shells": {"V 3d": {"electrons_per_atom": 3.9, "centre_eV": -1.79, "lower_mark_eV": -4.7, "upper_mark_eV": -0.4}, "Co 3d": {"electrons_per_atom": 7.9, "centre_eV": -2.13, "lower_mark_eV": -3.6, "upper_mark_eV": -0.9}, "Ir 5d": {"electrons_per_atom": 8.0, "centre_eV": -3.65, "lower_mark_eV": -5.6, "upper_mark_eV": -1.7}, "Si 3p": {"electrons_per_atom": 3.1, "centre_eV": -3.26, "lower_mark_eV": -5.5, "upper_mark_eV": -0.5}}, "shares_within_0.3_eV_of_the_valence_band_top_percent": {"V 3d": 49, "Si 3p": 21, "Co 3d": 14, "Ir 5d": 9, "the rest": 6}, "shares_within_0.3_eV_of_the_conduction_band_bottom_percent": {"V 3d": 89, "Si 3p": 4, "Co 3d": 2, "Ir 5d": 1, "the rest": 3}, "shares_of_the_highest_filled_state_percent": {"Si 3p": 52, "V 3d": 21, "Ir 5d": 15, "Co 3d": 7, "the rest": 5}, "shares_of_the_lowest_empty_state_percent": {"V 3d": 97, "the rest": 3}}, "ground_state": {"method": "r²SCAN", "program": "our DFT code", "energy_above_hull_meV_per_atom": 65, "magnetic_order": "none"}, "run_times": {"this_property": ["Our DFT code, r²SCAN single point with density of states (24 atoms, 120 k-points, 630-point k-mesh for the density of states): 4.0 min on 16 vCPUs (Intel Xeon)."]}}